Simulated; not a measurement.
{"formula": "NaSrI2Br", "space_group": "P2_1/m", "property": "Bader charges", "method": {"name": "r²SCAN+rVV10, with Bader's analysis of the density", "program": "our DFT code", "known_error": "In our tests on over 100 crystals, our DFT code's and VASP's mean charges of an element differed by 0.01 e in the median, and by about 0.3 e at most, in perchlorates, where our DFT code's match a calculation with all the electrons."}, "notes": ["A Bader charge is not an oxidation state: in a salt it's usually smaller, and in an alloy it also counts how the atoms share the space.", "Our own script averages the atoms' charges, and gives any maximum of the density on a bond between two like atoms of a non-metal or metalloid to those atoms.", "The values leave out spin–orbit coupling.", "The remaining notes are on the crystal's structure and ground state.", "The gap of a halide in r²SCAN+rVV10 is typically 25 to 35% too narrow, by our tests.", "With spin–orbit coupling a gap in r²SCAN+rVV10 is usually too narrow, so it needn't be nearer the real one than the gap without."], "structure": {"cell": {"a": 7.649, "b": 4.624, "c": 11.023, "beta": 86.58}, "sites": [["Na", "2e", 0.2306, 0.25, 0.0105], ["Sr", "2e", 0.609, 0.25, 0.6555], ["I", "2e", 0.5754, 0.25, 0.1639], ["I", "2e", 0.9331, 0.25, 0.8277], ["Br", "2e", 0.2781, 0.25, 0.5092]], "relaxed_in": "r²SCAN+rVV10", "starting_structure": "a calculated one from the Alexandria database"}, "values": {"mean_charges_e": {"Na": 0.87, "Sr": 1.57, "I": -0.82, "Br": -0.8}, "mean_basin_volumes_Å3": {"Na": 10.2, "Sr": 20.1, "I": 56.1, "Br": 45.0}}, "ground_state": {"method": "r²SCAN+rVV10", "program": "our DFT code", "energy_above_hull_meV_per_atom": 62, "magnetic_order": "none"}, "notes_on_the_results": {"notes": ["The basins leave out 4% of the cell, where the density is under 0.001 electrons per bohr³."]}, "run_times": {"this_property": ["Our DFT code, r²SCAN+rVV10 single point with Bader charges (10 atoms, 108 k-points): 15 s on 16 vCPUs (Intel Xeon)."]}}